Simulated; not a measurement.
{"material": "amorphous La₆₃Ti₃₇ oxide", "nominal_atomic_percent": {"La": 23.46, "O": 62.76, "Ti": 13.78}, "how_its_cells_were_made": "The learned potential PET-MAD-S 1.6 cooled 6 melts of about 102 atoms (starting temperature 3500 to 4200 K) at 76 to 250 K/ps, with its pressure corrected to DFT's, to 45% of their starting temperature, and then to 300 K in a few ps. VASP, in r²SCAN+rVV10 without spin, then relaxed each glass's atoms and volume at 0 K. Springs kept the hot anions from pairing. So fast a quench leaves more disorder than a real glass has, and the composition may really crystallise or unmix.", "cell": "Number 3 of 6. One cell's values scatter about the glass's.", "atoms_in_the_cell": {"La": 24, "O": 64, "Ti": 14}, "structure": {"method": "A learned potential's quench, last relaxed in r²SCAN+rVV10 by our DFT code.", "cubic_cell_side_angstrom": 11.449, "positions_angstrom": {"La": [[10.81, 9.38, 2.66], [2.52, 4.27, 6.37], [6.14, 9.45, 6.2], [8.47, 4.54, 8.84], [6.23, 5.6, 5.68], [4.32, 1.93, 1.06], [4.72, 10.46, 10.16], [0.5, 10.41, 8.46], [7.17, 7.97, 2.95], [11.07, 5.47, 3.12], [0.38, 3.97, 11.25], [0.14, 6.69, 8.63], [8.3, 10.28, 11.21], [8.07, 0.13, 3.82], [5.75, 6.97, 11.32], [4.04, 9.95, 3.03], [3.76, 5.97, 3.02], [1.75, 7.98, 5.3], [3.74, 7.46, 8.32], [5.88, 2.0, 7.48], [1.83, 8.15, 0.28], [7.6, 4.25, 2.12], [0.08, 0.77, 5.03], [9.55, 8.16, 5.94]], "O": [[4.47, 1.38, 10.01], [3.92, 8.27, 10.59], [2.73, 0.06, 8.5], [6.14, 5.65, 3.36], [0.03, 8.46, 7.08], [1.49, 4.62, 1.77], [1.66, 4.9, 4.3], [3.74, 9.41, 5.41], [8.06, 6.49, 1.2], [8.58, 9.66, 1.96], [10.41, 0.41, 2.78], [2.74, 3.16, 10.72], [1.55, 10.59, 6.24], [9.35, 1.89, 5.17], [7.34, 0.43, 9.06], [1.96, 6.46, 7.16], [9.68, 10.12, 4.68], [4.43, 9.75, 7.86], [7.52, 3.7, 6.66], [11.41, 2.85, 3.41], [6.84, 2.99, 9.35], [6.23, 0.21, 0.14], [6.22, 7.4, 7.79], [9.98, 3.99, 1.43], [4.94, 3.29, 5.56], [7.57, 6.32, 10.03], [1.51, 10.84, 3.1], [0.73, 1.57, 9.45], [6.68, 8.92, 10.15], [6.26, 9.94, 3.93], [3.57, 2.78, 7.96], [7.34, 0.17, 6.37], [5.11, 8.06, 1.95], [2.35, 2.1, 4.59], [1.85, 5.94, 10.59], [6.38, 2.95, 0.55], [10.21, 0.27, 7.24], [3.13, 11.01, 0.83], [2.01, 1.89, 1.77], [10.9, 7.18, 1.16], [9.98, 2.79, 9.45], [1.38, 8.49, 9.49], [8.71, 1.36, 11.32], [10.2, 4.06, 7.04], [4.49, 5.57, 9.42], [11.25, 1.59, 0.56], [0.97, 4.23, 8.61], [8.95, 4.78, 4.31], [8.26, 9.42, 7.75], [7.32, 7.63, 5.22], [8.4, 2.15, 2.62], [4.24, 5.31, 0.7], [4.05, 6.23, 5.45], [9.4, 8.24, 10.36], [10.24, 5.52, 10.36], [11.07, 7.54, 4.24], [0.88, 2.32, 6.66], [3.82, 3.42, 3.01], [4.35, 0.64, 5.96], [4.87, 0.93, 3.17], [2.37, 7.96, 2.9], [0.48, 10.16, 0.64], [9.02, 6.77, 7.87], [10.03, 11.07, 9.78]], "Ti": [[7.0, 1.74, 10.74], [9.08, 3.55, 5.67], [7.71, 7.76, 8.83], [11.42, 2.89, 8.06], [3.3, 10.82, 6.7], [1.44, 0.08, 1.45], [2.86, 1.83, 9.24], [1.87, 3.26, 3.04], [10.39, 1.27, 10.4], [4.16, 2.05, 4.44], [10.17, 2.14, 2.16], [8.52, 11.26, 7.74], [3.35, 4.92, 10.64], [9.49, 6.81, 11.45]]}}, "density": {"method": "The volume that VASP's r²SCAN+rVV10 gave after the learned potential's quench.", "known_error": "It was 4% from the measured density (root mean square) in 45 oxide glasses and dense films.", "g_per_cm3": 5.56}, "thermal_conductivity": {"method": "Calculated by the harmonic theory of Allen and Feldman, in r²SCAN+rVV10 without spin, by our plane-wave PAW DFT code. That relaxed the cell's atoms again at its volume, to 0.003 eV/Å, and found its force constants by perturbation theory, at 500 eV and Γ. They were interpolated to 4×4×4 wavevectors, with the long-ranged forces of the Born charges. A mode's diffusivity sums its couplings to the others by the heat flux, and we gave that sum's delta function a Gaussian's standard deviation of 0.94 meV, which is four spacings of the lower half of the modes. The modes have Bose–Einstein statistics, and the structure is frozen at every temperature. Anharmonicity, the long free paths of sound waves, any electrons' heat and a film's interfaces are left out.", "known_error": "It usually reads low, and it failed its check on films. For about 55 bulk oxide glasses at room temperature, it gave a median 0.8 of the measured value, and 0.65 to 1.1 for eight in ten. About a quarter of those were measured as diffusivities, which we multiplied by our own heat capacities. For 19 oxide and nitride films the median was 0.8 too, but that range was 0.5 to 1.6, and it predicted the changes between one laboratory's films no better than assuming none. In–Zn and In–Ga–Zn oxides read 0.45 to 0.75, and no oxide of Hf or Zr could be checked. Other temperatures are nearly unchecked, and the cold values can be much lower still, as Si₃N₄'s was at 100 K.", "at_300_k_w_per_m_k": 0.76, "along_x_y_and_z_at_300_k_w_per_m_k": [0.748, 0.746, 0.785], "by_temperature_w_per_m_k": {"100 K": 0.407, "150 K": 0.548, "200 K": 0.646, "250 K": 0.713, "300 K": 0.76, "400 K": 0.817, "500 K": 0.848, "600 K": 0.866}}, "dielectric_response": {"method": "Perturbation theory in r²SCAN+rVV10 by our DFT code, on a shifted 2×2×2 mesh, with the ions' part from the harmonic modes at Γ. One soft mode can dominate that part in a cell.", "known_error": "These weren't themselves checked against measurements. In 356 oxide cells both constants were a median 2% above those of a method in VASP, whose static constant erred by about 25% against measured oxides. That one was 1.6 to 1.8 times too high for five of nine films with much La or Zr, and only 0.4 to 0.6 of the four highest measured constants, those of Nb₂O₅, SrTa₂O₆, LaLuO₃ and a bismuth borate.", "electronic_dielectric_constant": 4.43, "static_dielectric_constant": 22.5, "mean_born_charges_e": {"La": 4.2, "O": -2.52, "Ti": 4.34}}, "notes_on_the_results": {"remarks": ["1 of the 6 melts showed Bragg peaks at first, and ended amorphous only when cooled again, faster."]}, "run_times": ["r²SCAN+rVV10 relaxation, perturbation theory with a field and Allen–Feldman sums in our DFT code (102 atoms): 664 s on 16 vCPUs (AMD EPYC)."]}